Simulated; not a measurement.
{"film": "amorphous In–Ga–Zn oxide (In:Ga:Zn = 5:1:6)", "defect": "an added O₂ molecule", "series": "O₂ molecules in amorphous In–Ga–Zn oxide (In:Ga:Zn = 5:1:6), from site to site", "method": "Plane-wave PAW DFT in our DFT code, at the one k-point (¼, ¼, ¼) and at the film's own fixed lattice. r²SCAN found the structures, with the middle of a smooth cutoff at 330 eV in the searches and then at 540 eV. HSE06, DD-PBE0 and HISS are single points at those structures, at 510 eV. DD-PBE0 has 1/ε∞ = 0.256 of exact exchange, by the film's calculated ε∞, and HISS is a double range-separated hybrid. An even number of electrons was relaxed without spin, and then tested for a lower magnetic state in r²SCAN, but not in the hybrids. \"HSE06, relaxed\" is no single point, but has each structure converged again in HSE06. At each charge DFT relaxed starting structures about the site. Where a first round of those gave a form of the wanted sort, with an even number of electrons, a learned potential proposed more. The lowest form of that sort was taken, which needn't be the lowest in the cell. Where hops were searched, it then settled, step by step, into any lower minimum that it reaches with its charge kept, either over less than 0.2 eV or, if that minimum is no hop away, by a way no higher than its lowest hop. The film wasn't annealed about it. The two added O stay bonded: as a molecule at 0, a superoxide at −1 and a peroxide at −2. Unlike other even forms, the molecule was relaxed with spin, as a triplet, and has to keep at least 1.4 of its spin of 2 on its own atoms. Two separate added O may lie lower, and so may the charge −4, as two oxide ions. The first starts lay within about 3.5 Å of the chosen O, and were followed wherever they relaxed to. No dispersion correction was added, which would lower a molecule's energy in the film. Its turning and rattling are treated as harmonic vibrations, which is crude in a wide void. A formation energy has the Fermi level at the same method's conduction edge, counts O from ½O₂ at rest, and has Kumagai and Oba's correction for a charge's images. A level (q/q′) is the Fermi level at which those charges' lowest forms tie. Unless they say otherwise, levels are counted from the same method's conduction edge in the perfect cell, with its atoms at rest, so a positive one is in the band. The valence edge is that cell's highest filled level, and a level under it means that the holes would rather be in the band. Two charges' forms may lie at different places, and what is calculated from both then includes the energy of that move. The edges are from a 2×2×2 mesh through Γ. Electrons that spread over more than a quarter of the atoms are the band's, and give no value. Atoms' charges and spins, lengths and harmonic wavenumbers are r²SCAN's, the last with all but the defect's own atoms held. A free energy adds the ideal gases, those atoms' modes and an O₂'s spin states, less the chosen O's three modes for each O of the film that those atoms include or replace, and no other change in the film's vibrations or edges. To see whether the glass itself had relaxed, each of r²SCAN's forms was undone and relaxed, which can miss a gain. A form one hop away wasn't, and may include one. It's the end of a hop that was recorded, and others may end lower. In, Ga and Zn count as bonded to O, F or N within 2.65, 2.35 and 2.5 Å, and to Cl within 0.35 more. Two anions are bonded within 2.1 Å, or 2.3 with Cl. A metal's count of O leaves out an added O₂. Its bond to O is broken or made if it passes that length by 0.15 Å on both sides. Coordinates are in Å from the middle of the defect's anions, or from the O that has most of a lone hole, as are a form's distances to the chosen site and to other forms. The film's change leaves out any atom that is added or taken out, with its bonds.", "film's_making": "The film is modelled by 7 cubic, periodic and stoichiometric cells of 162 atoms, with no surface and no hydrogen of their own. A learned potential cooled each from a melt, at 10 K/ps from 1,900 to 700 K, at no pressure. 1 more of this film's cells was dropped for beginning to crystallise. r²SCAN relaxed the cells to zero pressure, though a cube keeps a shear stress of about 1 GPa, and aged them: it put a vacancy (neutral, and +2) or a proton at each O, or a hydride beside each metal atom, relaxed, undid that and relaxed again, and kept any form that was over 0.04 eV lower with no O–O or metal–metal bond. A wider search can still find lower ones. A sputtered or ALD film isn't made so, and its structure may differ.", "known_errors": "At 30 sites of ten such defects in three compositions, r²SCAN's search was repeated with up to twice the starts and other random shakes. Of their 55 forms, 51 kept their energy within 0.05 eV. The other four differed by 0.3 to 0.5 eV (20 to 35% of r²SCAN's mean gap), two each way, so a search can miss a lower form. In cells four times as large, relaxed again in r²SCAN at the lower cutoff and with no new search, 55 formation energies moved by 0.13 eV, and 39 levels by 0.12 (root mean squares; both about 9% of that gap). Those of charged added O, of two holes and of two trapped electrons moved by up to 0.5. At the same structures, 16 r²SCAN levels differed in VASP by 0.04 eV, and 47 formation energies by 0.08 (root mean squares; 3 and 6% of that gap). From each method's conduction edge, 27 two-electron levels of added O, and of N, F or Cl in an O's place, lay on average 0.60 eV higher in r²SCAN than in the RPA with G₀W₀'s edge, and 0.42 higher in HSE06 (20 and 14% of G₀W₀'s gap). DD-PBE0's and HISS's differed from the RPA's by 2 and 4% of it (root mean squares).", "lab_check": "No energy or level of this defect in an amorphous film was compared with a measurement, so those and their trends with composition are unchecked. We found no sound measured energy of a peroxide of In, Ga or Zn. In crystals, the enthalpies of making Li₂O₂, SrO₂ and BaO₂ from their metals' oxides and O₂ were compared with measured ones, at 298 K and with r²SCAN's harmonic modes. HSE06's were too high by 0.29 eV for each added O (a root mean square; 49% of their size), which misses our bar of 0.2 eV, DD-PBE0's by 49%, HISS's by 41% and r²SCAN's by 27%. HSE06's changes between metals were off by 17% of the measured changes, within our bar of 50%. HSE06's gap of amorphous InGaZnO₄ is 21% under measured ones, and DD-PBE0's and HISS's are 8 to 9% over.", "cell": {"atoms": "In30 Ga6 Zn36 O90", "side_Å": 12.78, "film's_density_g/cm³": 6.14}, "site": "cell 3, site 86, an O that was chosen beside its cell's widest void", "cell's_gap_eV": {"r²SCAN": 0.97, "HSE06": 2.08, "DD-PBE0": 2.82, "HISS": 2.95, "HSE06, relaxed": 2.13}, "calculated_static_permittivity_in_the_correction": 13.6, "charges": [{"charge": "0", "starting_structures": "28, of which 11 shared their charge with a band, or had another spin on the molecule", "it_is": "a triplet O₂ molecule", "bonds": ["O–O at 1.229 Å"], "its_anions": [{"atom": "O", "its_metals_(and_how_many_O_each_has)": "Zn at 2.41 Å (4 O)", "Bader_charge_e": -0.15, "spin": 0.8}, {"atom": "O", "its_metals_(and_how_many_O_each_has)": "Zn at 2.44 Å (3 O), Zn at 2.47 Å (4 O)", "Bader_charge_e": -0.11, "spin": 0.85}], "from_the_chosen_site_Å": 4.98, "film's_change": {"furthest_move": "Zn by 0.82 Å", "move_over_0.5_Å": "1 Zn and 2 O", "bonds_broken": "1 In–O and 2 Zn–O", "bonds_made": "1 In–O and 2 Zn–O"}, "atoms_within_3.5_Å_xyz": "O 0.19 -0.58 0.09; O -0.19 0.58 -0.09; Zn 0.32 1.80 1.96; Zn -1.60 -2.12 0.57; O 1.00 -0.21 -2.53; O 1.97 1.67 0.97; Zn 2.76 0.18 0.05; Zn 0.08 1.51 -2.36; O -2.13 -1.35 -1.23; O -2.48 1.42 0.23; Zn -0.54 -1.33 -2.49; O -0.65 0.44 2.90; O 0.04 -2.71 1.59; O -0.05 3.04 -1.18; O 2.73 -1.84 0.00; Zn 0.06 -1.36 3.13", "its_own_atoms'_wavenumbers_cm⁻¹": [1396, 233, 205, 175, 168, 133], "formation_energy_eV": {"r²SCAN": 0.81, "HSE06": 1.39, "DD-PBE0": 1.37, "HISS": 1.28, "HSE06, relaxed": 1.35}, "to_add_for_a_free_energy_eV": {"against": "0.2 bar of O₂", "100 °C": 0.65}}, {"charge": "−1", "starting_structures": "14", "it_is": "a superoxide ion", "bonds": ["O–O at 1.342 Å"], "its_anions": [{"atom": "O", "its_metals_(and_how_many_O_each_has)": "Zn at 2.25 Å (4 O), Zn at 2.49 Å (4 O)", "Bader_charge_e": -0.47, "spin": 0.38}, {"atom": "O", "its_metals_(and_how_many_O_each_has)": "Zn at 2.13 Å (3 O), Zn at 2.39 Å (4 O)", "Bader_charge_e": -0.41, "spin": 0.46}], "from_the_chosen_site_Å": 4.95, "film's_change": {"furthest_move": "O by 0.75 Å", "move_over_0.5_Å": "1 O and 1 Zn", "bonds_broken": "1 In–O and 2 Zn–O", "bonds_made": "1 In–O and 2 Zn–O"}, "its_own_atoms'_wavenumbers_cm⁻¹": [1111, 344, 250, 228, 200, 158], "highest_filled_Kohn–Sham_level,_where_it's_over_the_valence_edge_and_lies_at_the_defect,_from_the_conduction_edge_eV": {"r²SCAN": -0.36, "HSE06": -1.64, "DD-PBE0": -2.41, "HSE06, relaxed": -1.43}, "formation_energy_eV": {"r²SCAN": 0.48, "HSE06": 0.74, "DD-PBE0": 0.39, "HISS": 0.15, "HSE06, relaxed": 0.7}, "of_which_the_images'_correction_in_r²SCAN_eV": 0.1, "to_add_for_a_free_energy_eV": {"against": "0.2 bar of O₂", "100 °C": 0.69}}, {"charge": "−2", "starting_structures": "49", "it_is": "a peroxide ion", "bonds": ["O–O at 1.501 Å"], "its_anions": [{"atom": "O", "its_metals_(and_how_many_O_each_has)": "Zn at 2.07 Å (4 O), Zn at 2.10 Å (4 O), Zn at 2.29 Å (4 O)", "Bader_charge_e": -0.74}, {"atom": "O", "its_metals_(and_how_many_O_each_has)": "Zn at 2.03 Å (3 O), Zn at 2.21 Å (4 O)", "Bader_charge_e": -0.72}], "from_the_chosen_site_Å": 5.1, "film's_change": {"furthest_move": "O by 1.02 Å", "move_over_0.5_Å": "2 O", "bonds_made": "1 In–O"}, "its_own_atoms'_wavenumbers_cm⁻¹": [856, 406, 400, 267, 252, 230], "highest_filled_Kohn–Sham_level,_where_it's_over_the_valence_edge_and_lies_at_the_defect,_from_the_conduction_edge_eV": {"r²SCAN": -0.16, "HSE06": -1.28, "DD-PBE0": -2.04, "HISS": -2.25, "HSE06, relaxed": -1.2}, "formation_energy_eV": {"r²SCAN": 0.5, "HSE06": 0.66, "DD-PBE0": 0.0, "HISS": -0.2, "HSE06, relaxed": 0.6}, "of_which_the_images'_correction_in_r²SCAN_eV": 0.36, "to_add_for_a_free_energy_eV": {"against": "0.2 bar of O₂", "100 °C": 0.74}}], "between_the_charges'_forms_in_r²SCAN_Å": {"0 and −1": 0.1, "0 and −2": 0.2, "−1 and −2": 0.2}, "levels_from_the_conduction_edge_eV": {"(0/−2)": {"r²SCAN": -0.15, "HSE06": -0.36, "DD-PBE0": -0.69, "HISS": -0.74, "HSE06, relaxed": -0.38}, "(0/−1)": {"r²SCAN": -0.33, "HSE06": -0.65, "DD-PBE0": -0.98, "HISS": -1.13, "HSE06, relaxed": -0.65}, "(−1/−2)": {"r²SCAN": 0.03, "HSE06": -0.08, "DD-PBE0": -0.4, "HISS": -0.35, "HSE06, relaxed": -0.11}}, "correlation_energy_U,_the_second_electron's_level_less_the_first's_eV": {"r²SCAN": 0.36, "HSE06": 0.57, "DD-PBE0": 0.58, "HISS": 0.78, "HSE06, relaxed": 0.54}, "stablest_of_these_charges_at_the_conduction_edge,_before_any_hop": {"r²SCAN": "−1", "HSE06": "−2", "DD-PBE0": "−2", "HISS": "−2", "HSE06, relaxed": "−2"}, "those_methods_agree_on_it": false, "notes": ["At charge −2, in r²SCAN, the highest filled level lies over the conduction edge or within 0.3 eV of it, so in a larger cell the band may take its electrons."], "note_on_the_runs": "A run of rough relaxations has up to four, with the time of all and the steps of the longest.", "run_times": ["rough r²SCAN relaxations of a search, in our DFT code, 8 runs (162 to 164 atoms): 49 to 1,760 s each on 8 vCPUs (AMD EPYC, Intel Xeon).", "rough r²SCAN relaxations of a search, in our DFT code, 30 runs (162 to 164 atoms): 86 to 1,710 s each on 4 vCPUs (AMD EPYC, Intel Xeon).", "relaxations with a learned potential, and not DFT, 2 runs (164 atoms): 5 to 8 s each on one shared H100.", "r²SCAN relaxation and single point, in our DFT code (164 atoms): 355 s on 16 vCPUs (Intel Xeon).", "single points in HSE06, DD-PBE0, HISS, with the search for lower states, in our DFT code, 3 runs (164 atoms): 69 to 352 s each on one H100.", "HSE06 relaxation and single point, in our DFT code, 3 runs (164 atoms): 35 to 81 s each on one H100.", "r²SCAN force constants by finite differences, in our DFT code, 4 runs (162 to 164 atoms): 239 to 1,468 s each on 8 vCPUs (AMD EPYC, Intel Xeon).", "r²SCAN relaxation and single point, in our DFT code, 4 runs (162 to 164 atoms): 214 to 326 s each on 8 vCPUs (AMD EPYC, Intel Xeon).", "the molecule O₂ in each method, in our DFT code (2 atoms): 66 s on one H200.", "r²SCAN relaxation and single point, in our DFT code (162 atoms): 16 s on one H200.", "single points in HSE06, DD-PBE0, HISS, with the search for lower states, in our DFT code (162 atoms): 36 s on one H200.", "HSE06 relaxation and single point, in our DFT code (162 atoms): 24 s on one H200.", "single points in r²SCAN, HSE06, DD-PBE0, HISS, with the search for lower states, in our DFT code (162 atoms): 139 s on one H200.", "single points in HSE06, with the search for lower states, in our DFT code (162 atoms): 37 s on one H200."]}